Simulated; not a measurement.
{"formula": "Ca3V2Si3O12", "space_group": "P-1", "property": "band gap and magnetic moments under pressure", "method": {"name": "r²SCAN+U (U = 1 eV on V), from cells of slightly less and more volume with the shape and atoms relaxed, at 0 K", "program": "dft", "known_error": "In our tests of r²SCAN on nine mostly stiff crystals without moments, the gap's dE/d ln V was on average 1.0 eV from the measured one and its dE/dP 7 meV per GPa, though a soft crystal's error per GPa can be many times that, and those tests say nothing of a magnet's slopes."}, "notes": ["The remaining notes are on the crystal's structure and ground state.", "In our tests on oxides, the gap in r²SCAN with a U missed measured ones by 0.5 eV on average, and was about as often too wide as too narrow.", "r²SCAN+U can choose the wrong magnetic order, or give one to a crystal that really has none.", "With a U, an order of the d orbitals can distort a crystal far more than it really does."], "caution": "Some of these results are doubtful; see the notes after them.", "structure": {"cell": {"a": 10.438, "b": 10.456, "c": 10.463, "alpha": 109.35, "beta": 109.55, "gamma": 109.42}, "sites": [["Ca", "2i", 0.1234, 0.2468, 0.3733], ["Ca", "2i", 0.1233, 0.3751, 0.7495], ["Ca", "2i", 0.2504, 0.874, 0.6253], ["Ca", "2i", 0.2517, 0.3761, 0.1258], ["Ca", "2i", 0.3763, 0.1261, 0.2513], ["Ca", "2i", 0.3756, 0.7499, 0.1254], ["V", "1a", 0, 0, 0], ["V", "1b", 0, 0, 0.5], ["V", "1c", 0, 0.5, 0], ["V", "1d", 0.5, 0, 0], ["V", "1e", 0.5, 0.5, 0], ["V", "1f", 0.5, 0, 0.5], ["V", "1g", 0, 0.5, 0.5], ["V", "1h", 0.5, 0.5, 0.5], ["Si", "2i", 0.1247, 0.7499, 0.8754], ["Si", "2i", 0.125, 0.8757, 0.2509], ["Si", "2i", 0.2504, 0.1249, 0.8754], ["Si", "2i", 0.2499, 0.6251, 0.3752], ["Si", "2i", 0.3749, 0.6248, 0.7495], ["Si", "2i", 0.3755, 0.2503, 0.625], ["O", "2i", 0.0085, 0.2028, 0.1152], ["O", "2i", 0.0091, 0.3028, 0.8914], ["O", "2i", 0.0864, 0.7022, 0.6951], ["O", "2i", 0.0877, 0.8851, 0.3941], ["O", "2i", 0.1063, 0.6166, 0.4102], ["O", "2i", 0.1085, 0.9906, 0.697], ["O", "2i", 0.1162, 0.6078, 0.914], ["O", "2i", 0.118, 0.0106, 0.2067], ["O", "2i", 0.1944, 0.4908, 0.6067], ["O", "2i", 0.195, 0.2033, 0.5877], ["O", "2i", 0.2034, 0.5874, 0.1947], ["O", "2i", 0.2035, 0.1161, 0.009], ["O", "2i", 0.2956, 0.4906, 0.3837], ["O", "2i", 0.2974, 0.305, 0.9126], ["O", "2i", 0.305, 0.8925, 0.0084], ["O", "2i", 0.3054, 0.9117, 0.2972], ["O", "2i", 0.383, 0.5864, 0.8921], ["O", "2i", 0.3839, 0.2973, 0.4914], ["O", "2i", 0.3933, 0.8031, 0.5093], ["O", "2i", 0.3945, 0.0886, 0.8856], ["O", "2i", 0.41, 0.8033, 0.7945], ["O", "2i", 0.412, 0.1066, 0.615], ["O", "2i", 0.4904, 0.3836, 0.2943], ["O", "2i", 0.4905, 0.6081, 0.1963]], "relaxed_in": "r²SCAN+U (U = 1 eV on V)", "starting_structure": "a calculated one from the Materials Project"}, "values": {"gap_slope_with_pressure_meV_per_GPa": null, "gap_slope_with_log_volume_eV": null, "least_direct_gap_slope_with_log_volume_eV": null, "log_moment_slope_with_log_volume": 0.11, "hydrostatic_bulk_modulus_GPa": 156}, "ground_state": {"method": "r²SCAN+U", "program": "dft", "energy_above_hull_meV_per_atom": 0, "band_gap_eV": 1.35, "magnetic_order": "ferromagnetic", "kind_of_order_is_decided_in_this_method": false}, "notes_on_the_results": {"notes": ["With 2% less and more volume (steps of 0.02 in ln V), and the shape and atoms relaxed, in the same magnetic order, the pressure changes by +3.28 and −2.97 GPa, which is a bulk modulus of 156 GPa. Each 1% of volume changes a by 0.31%, b by 0.33% and c by 0.34%, and the angles too.", "The r²SCAN+U gap changes by −6 meV when squeezed and by +39 meV when stretched. Those make no single slope. The squeezed side alone gives a dE/d ln V of 0.30 eV and the stretched side 1.97, and neither counts as a result.", "The least direct gap changes by −6 meV when squeezed and by +39 meV when stretched. Those make no single slope. The squeezed side alone gives a dE/d ln V of 0.30 eV and the stretched side 1.97, and neither counts as a result.", "The integral of the spin density's size, which is 0.21 μB per atom, changes by −0.18% when squeezed and by +0.24% when stretched, so d ln m/d ln V is 0.11. The net moment doesn't change.", "The remaining notes are on the crystal's structure and ground state.", "The crystal's structure is within 0.1 Å of space group Ia-3d.", "The crystal's relaxation began in space group Ia-3d with 80 atoms in the primitive cell, and didn't keep that symmetry.", "The magnetic order is undecided, since the lowest states are too close to rank with confidence.", "The gap depends on the order: in r²SCAN+U and on the same k-points, another state, with opposed spins and no net moment, has a gap that is 0.13 eV wider."]}, "run_times": {"this_property": ["r²SCAN+U relaxation in a fixed cell, 9 runs (80 atoms, 48 k-points, spin-polarised): from 3.5 min (1 step) to 30 min (6 steps) on 16 vCPUs (AMD EPYC), summing to 2.2 h.", "r²SCAN+U single point with band energies, 3 runs (80 atoms, 48 k-points, spin-polarised): from 3.9 min to 14 min (both of those: bands at 70 k-points) on 16 vCPUs, summing to 23 min.", "Together these used 41 vCPU-hours."]}}